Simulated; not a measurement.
{"formula": "Zn7V3O12(SO4)(OH)3", "space_group": "P6_3mc", "property": "orbital make-up of the electronic states", "method": {"name": "r²SCAN, with Löwdin's projections of the states", "program": "our DFT code", "known_error": "In our tests on 61 crystals, our DFT code and VASP agreed within 0.05 eV on a centre and 1 point on a share nine times in ten, but another choice of orbitals often changes a share by 10 to 60% of itself, and typically moves a centre by 0.1 eV, or by 0.3 for an early metal's d and 0.7 for a metal's p."}, "notes": ["Our DFT code projects the states on free atoms' orbitals, made orthogonal by Löwdin's method, and our own script averages over energy, so counts and shares are approximate.", "A shell's centre is the mean energy of the middle 80% of its filled states, over all its element's atoms, and its marks are the means around their 10% and 90% points. Its count includes its share of the bonds, so a formally empty shell has one too.", "What a shell has below the lowest energy that is counted, as in the 2s bands of N, O and F, is left out, so its count can be short.", "In our tests against measurement (in arXiv:1505.05245 and arXiv:2007.11150), r²SCAN put the d states of Zn and Cd 1.6 to 3.2 eV too high.", "Energies are from the valence-band top, and states are counted down to −12 eV, or −17 for Zn 3d. A shell may have gaps between its marks, so its centre is a mean and needn't be a level. Weight in a distant band can pull a mark far out, and the centre too.", "The shares of the highest filled and the lowest empty state are means over any states that are degenerate with them. Those within 0.3 eV can differ, since a flatter band nearby can outweigh that state.", "The rest of the states lies in shells that aren't named, such as most elements' outer s, or in no orbital, as between the atoms. Most metals' empty p shells aren't projected on, so their neighbours' counts and shares take in part of that weight.", "The remaining notes are on the crystal's structure and ground state.", "In our tests on thirteen oxides of pentavalent V, the gap in r²SCAN was from 13% narrower than the measured one to 30% wider, and more often wider."], "values": {"filled_shells": {"Zn 3d": {"electrons_per_atom": 9.9, "centre_eV": -4.24, "lower_mark_eV": -5.3, "upper_mark_eV": -2.0}, "V 3d": {"electrons_per_atom": 2.9, "centre_eV": -3.34, "lower_mark_eV": -5.3, "upper_mark_eV": -1.5}, "H 1s": {"electrons_per_atom": 0.3, "centre_eV": -5.65, "lower_mark_eV": -6.4, "upper_mark_eV": -3.1}, "S 3p": {"electrons_per_atom": 1.2, "centre_eV": -6.8, "lower_mark_eV": -7.9, "upper_mark_eV": -3.5}, "O 2p": {"electrons_per_atom": 5.0, "centre_eV": -2.87, "lower_mark_eV": -5.9, "upper_mark_eV": -0.6}}, "shares_within_0.3_eV_of_the_valence_band_top_percent": {"O 2p": 81, "Zn 3d": 16, "V 3d": 1, "the rest": 2}, "shares_within_0.3_eV_of_the_conduction_band_bottom_percent": {"V 3d": 71, "O 2p": 18, "the rest": 10}, "shares_of_the_highest_filled_state_percent": {"O 2p": 78, "Zn 3d": 20, "V 3d": 1, "the rest": 1}, "shares_of_the_lowest_empty_state_percent": {"V 3d": 72, "O 2p": 15, "the rest": 12}}, "structure": {"cell": {"a": 12.736, "c": 5.167}, "sites": [["Zn", "2a", 0, 0, 0], ["Zn", "12d", 0.0791, 0.4254, 0.1825], ["V", "6c", 0.151, 0.849, 0.7075], ["H", "6c", 0.4362, 0.5638, 0.7956], ["S", "2b", "1/3", "2/3", 0.4263], ["O", "2b", "1/3", "2/3", 0.7067], ["O", "6c", 0.0743, 0.9257, 0.7498], ["O", "6c", 0.1916, 0.8084, 0.9961], ["O", "6c", 0.3965, 0.6035, 0.3221], ["O", "6c", 0.473, 0.527, 0.8981], ["O", "12d", 0.0674, 0.3468, 0.5277]], "relaxed_in": "r²SCAN", "starting_structure": "a calculated one from the Materials Project"}, "ground_state": {"method": "r²SCAN", "program": "our DFT code", "energy_above_hull_meV_per_atom": 0, "magnetic_order": "none"}, "run_times": {"this_property": ["Our DFT code, r²SCAN single point with density of states (66 atoms, 45 k-points, 275-point k-mesh for the density of states): 3.4 min on 16 vCPUs (AMD EPYC)."]}}